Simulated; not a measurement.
{"formula": "ScIr2Ga7", "space_group": "I4/mmm", "property": "optical response and colour of a metal", "method": {"name": "r²SCAN", "program": "dft", "known_error": "In our tests on 21 metals, its reflectance near 633 nm missed the measured one by 4 percentage points in the median, but by 19 to 28 in copper, TiN and AuAl₂, and in an earlier test by 38 in VN."}, "notes": ["The spectrum is that of independent particles, without local fields or spin–orbit coupling. The free electrons' damping isn't calculated, but taken as 0.1 eV. The transitions between bands are smeared by 0.1 eV, and their lifetimes, which would smooth peaks and dips, are left out.", "A reflectance is a flat surface's at normal incidence, and the colour is that of its mirror reflection in daylight. They and ε are means over polarisations. The film is free-standing and has that mean ε, and the sunlight is AM1.5G. The sphere is far smaller than the wavelength, and a value for a range is a mean over photon energy. The dip is the lowest clear local minimum from 390 to 750 nm, and its place is only rough.", "The lowest plasmon is taken as the first energy at which ε₁ rises through zero with an ε₂ under 2, or under 5 if that zero is sharp. The strongest peak of energy loss can lie far higher. Over 8 eV ε₁ often grazes zero, so the plasmon can be many eV wide, and another zero could have counted. Its energy hasn't been tested against measurement."], "structure": {"cell": {"a": 4.153, "c": 19.749}, "sites": [["Sc", "2a", 0, 0, 0], ["Ir", "4e", 0, 0, 0.1696], ["Ga", "2b", 0, 0, 0.5], ["Ga", "4d", 0, 0.5, 0.25], ["Ga", "8g", 0, 0.5, 0.1023]], "relaxed_in": "r²SCAN", "starting_structure": "a calculated one, made by putting other elements into a structure from the Materials Project or the Crystallography Open Database and relaxing it with the learned potential PET-OMat"}, "values": {"unscreened_plasma_energy_of_free_electrons_eV": 5.33, "least_unscreened_plasma_energy_over_polarisations_eV": 4.78, "polarisation_of_plasmon_and_onset": "across c", "lowest_plasmon_eV": 15.07, "interband_onset_eV": null, "reflectance_percent": {"450 nm": 52, "550 nm": 50, "633 nm": 51, "650 nm": 52}, "permittivity_at_633_nm": {"ε1": -1.6, "ε2": 15}, "dip_in_reflectance": {"wavelength_nm": 570, "reflectance_percent": 50}, "interband_ε2": {"0.5 eV": 83, "0.75 eV": 40, "1 eV": 26, "1.25 eV": 18, "1.5 eV": 18, "2 eV": 14, "3 eV": 13, "5 eV": 8.7}, "plasmonic_quality_−ε1/ε2_at_633_nm": 0.11, "colour_CIELAB": {"L*": 76, "a*": 0, "b*": -1, "C*": 2}, "sunlight_absorbed_by_an_opaque_piece_percent": 37, "daylight_through_a_10_nm_film_percent": 27, "width_of_hyperbolic_range_eV": 0.0, "absorption_of_a_small_sphere_in_water_um2_per_um3": {"400 to 700 nm": 17, "700 to 1350 nm": 6.0}, "mean_interband_ε2_from_800_to_2500_nm": 32}, "ground_state": {"method": "r²SCAN", "program": "dft", "energy_above_hull_meV_per_atom": 49, "magnetic_order": "none"}, "notes_on_the_results": {"notes": ["The free electrons' plasma energy is 5.33 eV (5.6 across c and 4.8 along c). The plasmon is given for light polarised across c, where the crystal conducts best. That polarisation's ε₁ first rises through zero at 3.21 eV, but with an ε₂ of 10 that is too damped to count as a plasmon. The lowest zero that is sharp, or has little loss, is the plasmon at 15.07 eV.", "Up to 8 eV, the mean ε₂ of the transitions between bands has a local peak of 18 at 2.4 eV. For light polarised across c, the ε₂ of the transitions between bands is already over 1 at 0.3 eV, the lowest energy that is looked at, so no onset is given. A clear window, in which it stays under 1 just above the plasmon, is looked for only where the plasmon lies under 5 eV.", "At 633 nm, by axis, ε is −4.0 + 15i across c and 3.3 + 14i along c. Depending on the polarisation, it reflects 55% across c and 45% along c, a contrast of 10 points.", "The absorption of a small sphere of it in water has no strong, clear peak between 0.5 and 5 eV, but rises to 61 μm² per μm³ by 5 eV. The sphere's plasmon needs ε₁ near −3.5 and a small ε₂.", "From 1.84 eV to 2.49 eV, ε₁ is negative for one polarisation and positive for another, and that is the widest of several such stretches. But to count as hyperbolic it has to be larger in size than ε₂ in both, and no such range is 0.05 eV wide. Within that stretch it comes nearest at 1.99 eV, where ε is −3.5 + 15i across c and 3.7 + 15i along c."]}, "run_times": {"this_property": ["r²SCAN single point with independent-particle optics (10 atoms, 512 k-points, 137 bands, k·p interpolation between the k-points): 1.7 min on 4 vCPUs (AMD EPYC)."]}}